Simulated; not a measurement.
{"reaction": "[GaEt]2 → 2 GaEt", "what": "Splitting the dimer of ethylgallium, in the gas", "ligands": {"Et": "ethyl"}, "about": "Each species is calculated as one uncharged molecule in vacuum, in its lowest form found, whatever its form in a real solid, liquid or vapour. Molecules are chosen to fill series, and some have never been made.", "series": ["Splitting the dimer of MEt, in the gas", "Splitting the dimer of GaZ, in the gas"], "method": {"program": "The DFT code, in Gaussian basis sets, with all electrons and scalar relativity (X2C).", "structures": "Shapes, conformers and spins were searched with the learned potential OrbMol-v2. The lowest few of each spin were then relaxed in PBE0-D3(BJ), which also gave the harmonic vibrations. That used x2c-TZVPPall on C and H, and the energies' basis on other atoms.", "energies": "Single points on those structures, each with a search for lower electronic states, in x2c-TZVPPall (quadruple zeta from K on) with added diffuse functions, and with no counterpoise correction. Open shells are unrestricted, and so is a singlet where that lowers it. Each species has the spin that is lowest in ωB97M-V, which is the main method. ωB97M(2) is a double hybrid.", "CCSD(T)": "On restricted Hartree–Fock orbitals, in x2c-TZVPPall, plus MP2's change on going to x2c-QZVPPall with added diffuse functions. Hf to Hg instead have cc-pwCVTZ-PP and cc-pwCVQZ-PP, with core potentials. The valence is correlated, with any shells just under it, and the rest is frozen. It isn't extrapolated to a complete basis.", "thermal_terms": "An ideal gas at 1 bar, of rigid rotors with PBE0-D3(BJ)'s unscaled harmonic vibrations. The entropy of modes under about 100 cm⁻¹ is damped by Grimme's formula. Only one conformer counts, so entropies and free energies of floppy molecules are rough. All the methods share these terms, and the spin–orbit shift.", "charges_and_bond_orders": "Intrinsic charges and spin populations come from the DFT code's own form of intrinsic atomic orbitals, and bond orders are Wiberg–Mayer indices in similar orbitals.", "spin_orbit_coupling": "Only degenerate radicals' first-order lowering is counted, from their PBE0 orbitals, or for a free atom from the DFT code's built-in PBE atom."}, "check_against_measurements": "On 20 measured enthalpies of splitting dimers (halides of Li, Na, K, Al, Ga, In, Sn and Fe, and Al2Me6), ωB97M-V is off by a mean of 5 kJ/mol (3.1%), and passes the marks that were set beforehand. Its changes between like molecules are 14% off, and 28 of the 28 clear ones have the right sign. The other methods' mean errors are PBE0-D3(BJ) 3.7%, r²SCAN-D4 3.7%, ωB97M(2) 2.9%, CCSD(T) 1.5% on 12. CCSD(T)'s leaves out 2 cases with a free Cu atom or opposed spins, withheld by a rule made after this check showed that such values can be far off.", "check_of_the_search": "Of 139 random reactions that were searched again, with 2.5 times the effort and other random starts, 0 of 263 species and 2 of 32 saddles came out over 4 kJ/mol lower. The largest fall in a barrier was 41 kJ/mol (13%). The reaction enthalpies moved by a mean of 0.1 kJ/mol (0.04%). That leaves out 1 whose repeat hadn't ended.", "products_less_reactants": {"enthalpy_at_298_K_kJ_per_mol": {"ωB97M-V": 31.4, "PBE0-D3(BJ)": 55.7, "r²SCAN-D4": 68.1, "ωB97M(2)": 38.2, "CCSD(T)": 44.4}, "agreement": "The 5 values agree on its sign. They span 37 kJ/mol, or 117% of ωB97M-V's.", "its_parts_kJ_per_mol": {"ωB97M-V electronic energy": 39.5, "spin–orbit shift": 0.0, "PBE0-D3(BJ) zero-point energy": -6.6, "heating to 298 K": -1.5}, "PBE0-D3(BJ)_entropy_at_298_K_J_per_mol_K": 156, "ωB97M-V_Gibbs_energy_at_1_bar_kJ_per_mol": {"298 K": -15, "500 K": -50, "700 K": -86}, "D3(BJ)_dispersion's_part_of_PBE0's_value_kJ_per_mol": 5.6}, "ceilings_on_the_rate": {"method": "A rough ceiling, as no path was searched: the equilibrium constant, times the rate at which the two products would rejoin if every collision of hard spheres 5 Å across did so, and at most kT/h. A barrier to rejoining, a change of spin or the need to line up makes the real rate lower, perhaps by powers of ten. It's the forward rate alone, in the high-pressure limit, so a small molecule at a reactor's pressure can be far slower, and a surface far faster. The rates aren't checked against measurements, and an error of 10 kJ/mol changes one 8-fold at 300 °C. The methods share their entropies, whose error can be tenfold too, and isn't in the spread.", "200 °C": {"log10_of_the_rate_per_s": {"ωB97M-V": 13.0, "PBE0-D3(BJ)": 11.8, "r²SCAN-D4": 10.4, "ωB97M(2)": 13.0, "CCSD(T)": 13.0}, "spread_across_methods_in_powers_of_ten": 2.6, "at the cap that kT/h sets": ["ωB97M-V", "ωB97M(2)", "CCSD(T)"]}, "300 °C": {"log10_of_the_rate_per_s": {"ωB97M-V": 13.1, "PBE0-D3(BJ)": 12.9, "r²SCAN-D4": 11.8, "ωB97M(2)": 13.1, "CCSD(T)": 13.1}, "spread_across_methods_in_powers_of_ten": 1.3, "at the cap that kT/h sets": ["ωB97M-V", "ωB97M(2)", "CCSD(T)"]}, "400 °C": {"log10_of_the_rate_per_s": {"ωB97M-V": 13.1, "PBE0-D3(BJ)": 13.1, "r²SCAN-D4": 12.8, "ωB97M(2)": 13.1, "CCSD(T)": 13.1}, "spread_across_methods_in_powers_of_ten": 0.4, "at the cap that kT/h sets": ["ωB97M-V", "PBE0-D3(BJ)", "ωB97M(2)", "CCSD(T)"]}}, "species": [{"species": "[GaEt]2", "name": "ethylgallium dimer", "formula": "C4H10Ga2", "spin": "singlet", "starts_relaxed": {"by the learned potential": 48, "by DFT, until clearly higher": 5}, "in_PBE0-D3(BJ)": {"bonds_to_the_centre": [{"ligand": "Et", "count": 2, "distances_Å": {"Ga–C": 2.009}, "bond_order": 0.89, "relaxed_force_constant_N_per_m": 178, "ligand's_intrinsic_charge_e": -0.29}], "distance_between_the_centres_Å": 2.606, "bond_order_between_the_centres": 1.28, "centre's_charge_e": {"intrinsic": 0.29, "Bader": 0.44}, "dipole_moment_D": 0.01, "highest_filled_level_eV": -4.91, "orbital_gap_eV": 2.66, "zero_point_energy_kJ_per_mol": 336.0, "entropy_at_298_K_J_per_mol_K": 442, "strongest_harmonic_infrared_bands_[cm⁻¹,km/mol]": [[485, 102], [944, 40], [3024, 171], [3082, 66], [3109, 59]], "atoms_Å": "Ga 0.000 0.000 0.000; C -0.369 1.164 2.697; C 0.674 1.026 1.591; H -1.244 1.718 2.351; H 0.026 1.688 3.573; H -0.724 0.191 3.048; H 0.991 2.013 1.234; H 1.575 0.529 1.964; Ga -2.184 0.691 -1.242; C -1.815 -0.489 -3.934; C -2.858 -0.346 -2.827; H -0.940 -1.041 -3.586; H -2.212 -1.016 -4.807; H -1.461 0.483 -4.289; H -3.173 -1.331 -2.463; H -3.760 0.147 -3.202"}}, {"species": "GaEt", "name": "ethylgallium", "formula": "C2H5Ga", "spin": "singlet", "spins_tried": ["singlet", "triplet"], "starts_relaxed": {"by the learned potential": 22, "by DFT, until clearly higher": 6}, "in_PBE0-D3(BJ)": {"bonds_to_the_centre": [{"ligand": "Et", "count": 1, "distances_Å": {"Ga–C": 2.038}, "bond_order": 0.89, "relaxed_force_constant_N_per_m": 165, "ligand's_intrinsic_charge_e": -0.36}], "centre's_charge_e": {"intrinsic": 0.36, "Bader": 0.51}, "dipole_moment_D": 0.55, "highest_filled_level_eV": -5.45, "orbital_gap_eV": 4.08, "zero_point_energy_kJ_per_mol": 164.7, "entropy_at_298_K_J_per_mol_K": 299, "strongest_harmonic_infrared_bands_[cm⁻¹,km/mol]": [[457, 68], [3005, 43], [3020, 49], [3078, 30], [3086, 53]], "atoms_Å": "Ga 0.000 0.000 0.000; C -0.990 1.605 -2.299; C 0.263 0.869 -1.824; H -1.848 0.932 -2.386; H -1.282 2.399 -1.605; H -0.861 2.076 -3.277; H 1.116 1.557 -1.765; H 0.551 0.092 -2.545"}}], "notes_on_the_results": {"remarks": ["The dimer is held by a bond between its centres, with no bridge."]}, "run_times": ["search over shapes, conformers and spins, with the learned potential OrbMol-v2, 2 runs (8 to 16 atoms): 13 to 52 s each on 4 vCPUs (AMD EPYC, Intel Xeon).", "PBE0-D3(BJ) relaxations and vibrations, in the DFT code (16 atoms): 475 s on 8 vCPUs (AMD EPYC).", "single points in four functionals, with PBE0's charges and bond orders, in the DFT code (16 atoms): 232 s on 8 vCPUs (AMD EPYC).", "PBE0-D3(BJ) relaxations and vibrations, in the DFT code (8 atoms): 236 s on 4 vCPUs (AMD EPYC).", "single points in four functionals, with PBE0's charges and bond orders, in the DFT code (8 atoms): 84 s on 4 vCPUs (AMD EPYC).", "CCSD(T) in a triple-zeta basis, and MP2 in a quadruple-zeta one, in the DFT code (16 atoms): 199 s on 16 vCPUs (AMD EPYC).", "CCSD(T) in a triple-zeta basis, and MP2 in a quadruple-zeta one, in the DFT code (8 atoms): 18 s on 8 vCPUs (AMD EPYC)."]}